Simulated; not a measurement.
{"material": "amorphous SiO₂/largely crystalline HfO₂ with an oxide layer of 75% Al and 25% P", "family": "dipole layers between amorphous silica and largely crystalline hafnia", "design": {"dopant": "Al", "codopant": "P", "share": 25}, "added_cations_1e14_per_cm2": {"Al": 5.44, "P": 1.81}, "method": "Learned potentials made this structure. NEP89 quenched the two films, and PET-MAD relaxed them, and then, with every mass set to 25 u, melted the middle of the stack at 5000 K, held it at 3200 K for 4.5 ps, cooled it to 1400 K in 9 ps and then to 100 K, and relaxed it. r²SCAN at 500 eV (PAW, Γ point, dipole correction) then relaxed it for up to 12 steps, towards 0.12 eV/Å. Atoms tagged 0 stayed where the potentials put them, and those tagged 2 moved as one body. The undoped stacks' and crystalline oxides' values were calculated beforehand in the DFT code, with the same PAW files. A threshold shift is the vacuum step of a blank, which is the same stack with a layer of HfO₂, less this stack's. In trials with P alone, no chain of bonds joined the silica to the hafnia in 3 of 16 cells. The shift of such a cell is that of two separate faces with the oxide between them, and not of a bonded gate stack.", "check_against_measurements": "This method missed its check: for six elements, differences between mean shifts were 0.32 V off, where 0.25 was allowed and predicting no change gives 0.44. That supports a large change's direction, and not its size. The other quantities are unchecked. Measured with Al alone, in other stacks: +40 mV for each 10¹⁴/cm² (Suarez-Segovia et al., IEEE Electron Device Letters), and +0.12 V for 0.56 nm of its oxide (Zheng et al., IEEE Transactions on Electron Devices, 2022). No measured shift was compared for P.", "limits": "There is no silicon channel, gate metal or fixed charge, and the layer was put at the interface by hand. The potentials have no explicit long-range electrostatics. PET-MAD's energies favour large dipoles more than r²SCAN's do, so it probably exaggerates differences between layers. The slab's free faces can set its gap. The melt's height is fixed by an assumed volume for each oxide, which the added thickness mostly repeats.", "note": "This is one small glass. Its step scatters from glass to glass by 0.6 to 1.2 V, depending on the layer, so only the mean of many is a prediction. A state's shares are as the DFT code divides it among the atoms, and another division would give other shares.", "zero_of_the_shifts": "The blank only adds HfO₂ to HfO₂, which should shift nothing, yet its vacuum step lies 0.26 ± 0.05 V from that of the stack with no layer, for an unknown cause. So the zero of these shifts is unsure by about that much, and those from the blank were mostly more negative than the measured ones.", "threshold_shift_of_all_cells_V": {"mean": 0.041, "standard_error": 0.094, "cells": 127, "mean_from_the_stack_with_no_layer": 0.302}, "r2SCAN": {"vacuum_step_hafnia_less_silica_eV": -2.606, "slab_gap_eV": 2.602, "highest_filled_state_shares": {"Si": 0.06, "O": 0.94, "Hf": 0.0, "Al": 0.0, "P": 0.0}, "lowest_empty_state_shares": {"Si": 0.0, "O": 0.4, "Hf": 0.6, "Al": 0.0, "P": 0.0}, "threshold_shift_V": 1.358, "largest_force_left_eV_per_angstrom": 0.073, "dopants": {"Al": {"effective_coordination_number": 3.8, "oxygen_bond_angstrom": 1.768, "share_of_its_oxygens_on_Si": 0.39, "share_of_its_oxygens_on_Hf": 0.39}, "P": {"effective_coordination_number": 3.93, "oxygen_bond_angstrom": 1.537, "share_of_its_oxygens_on_Si": 0.12, "share_of_its_oxygens_on_Hf": 0.62}}, "Si_O_Si_bridges": 42, "oxygens_on_one_Si": 11, "O_O_bonds": 0}, "structure_from_the_learned_potentials": {"cell_angstrom": [10.5, 10.5, 29.0], "elements": "Si O O O O O O Si O Si O O Si O Si Si O O O O O O O Si O Si Si Si O Si O O Si O Si O O O Si Si O O O O O O Si Si O O O O O O Si Si O O O O O Si Si O O O O Si O Si O Si Hf O O Hf O O Hf Hf Hf O O Hf O O Hf O O O O O O Hf Hf O O Hf O O O O O O O O Hf O O Hf O O Hf Hf O O Hf O O O O O O Hf O Hf O O O Hf O O O Hf Hf Hf Hf O O O O O Hf Hf O O O Al O O O O Al P Al Al O O O O O Al O O P Al", "tags": "1110101010101110100110010101011000111110100101100001110011010011010000012111122211122211212122121112111211122212212212112221211112122121212122221111111111111111111111", "positions_angstrom": [[7.358, 3.798, 11.907], [2.22, 10.266, 11.519], [1.707, 5.873, 13.65], [4.388, 4.452, 6.178], [2.607, 7.556, 11.837], [7.135, 4.186, 6.111], [2.397, 2.38, 11.927], [8.097, 5.47, 6.486], [6.18, 2.694, 11.958], [2.338, 1.19, 5.922], [6.374, 1.127, 9.92], [5.652, 2.505, 7.555], [4.148, 8.623, 8.46], [6.985, 6.462, 10.117], [9.966, 2.658, 12.964], [0.326, 8.301, 8.547], [6.96, 5.425, 17.551], [5.387, 7.601, 8.156], [7.51, 8.94, 7.089], [6.811, 0.036, 12.428], [5.719, 6.322, 15.165], [2.685, 3.723, 7.89], [7.8, 0.941, 7.68], [1.507, 3.527, 11.155], [9.202, 10.196, 5.534], [6.066, 1.14, 11.538], [0.176, 9.542, 5.865], [1.692, 6.2, 12.089], [9.549, 5.746, 5.786], [3.115, 1.149, 11.196], [0.256, 6.463, 11.385], [5.148, 8.707, 5.894], [6.307, 1.23, 8.327], [0.181, 9.492, 7.479], [2.546, 8.773, 10.796], [6.883, 5.253, 12.426], [9.577, 8.097, 9.602], [4.01, 8.894, 10.048], [7.342, 5.15, 9.24], [5.132, 10.328, 6.15], [8.435, 3.173, 12.931], [1.743, 5.409, 5.95], [5.978, 4.854, 8.392], [2.296, 4.94, 11.208], [0.517, 6.892, 7.757], [3.319, 1.545, 9.626], [5.865, 5.214, 16.311], [0.481, 6.482, 6.183], [0.49, 7.967, 5.397], [2.345, 2.781, 5.465], [3.814, 0.568, 5.605], [3.024, 8.885, 7.464], [1.514, 8.558, 9.61], [0.141, 3.718, 11.942], [2.765, 4.144, 6.32], [6.256, 7.944, 6.825], [7.772, 3.992, 10.316], [5.942, 7.721, 12.38], [8.501, 5.274, 8.062], [4.516, 0.769, 11.82], [6.557, 0.323, 5.487], [7.849, 10.387, 6.418], [7.009, 6.73, 11.732], [10.498, 8.952, 11.973], [1.267, 0.123, 5.293], [1.161, 2.891, 9.687], [5.297, 0.058, 7.776], [2.272, 2.344, 8.636], [1.971, 1.234, 7.506], [5.749, 4.013, 7.001], [7.004, 6.656, 6.206], [9.802, 7.764, 11.203], [9.964, 2.292, 23.272], [1.531, 9.258, 17.734], [7.218, 4.033, 20.087], [0.944, 5.88, 19.638], [9.273, 9.837, 19.095], [3.566, 4.04, 23.699], [2.123, 7.539, 22.177], [4.714, 5.789, 23.265], [3.15, 4.115, 18.044], [4.053, 9.569, 18.904], [4.869, 7.257, 19.001], [9.962, 5.791, 23.281], [5.964, 5.79, 21.68], [6.006, 0.539, 23.646], [0.48, 2.566, 19.603], [4.769, 4.162, 19.394], [8.814, 7.542, 23.707], [1.973, 7.692, 20.06], [8.817, 0.548, 23.707], [1.49, 0.549, 19.867], [8.815, 4.04, 23.702], [4.712, 9.286, 23.271], [0.469, 9.048, 19.504], [0.713, 9.284, 21.695], [2.859, 0.363, 16.318], [0.31, 3.072, 16.286], [9.154, 4.041, 16.449], [0.757, 4.043, 23.645], [7.144, 7.513, 20.041], [2.922, 7.104, 15.834], [9.221, 2.071, 19.025], [3.241, 9.288, 21.883], [1.952, 4.295, 16.211], [0.184, 6.33, 16.172], [3.267, 7.817, 17.872], [8.493, 2.292, 21.883], [0.757, 0.541, 23.645], [7.379, 7.541, 22.173], [1.03, 9.948, 14.495], [3.565, 7.539, 23.698], [9.964, 9.29, 23.282], [6.111, 5.697, 19.476], [8.492, 9.293, 21.896], [3.238, 5.79, 21.882], [8.583, 0.614, 17.854], [0.72, 2.29, 21.69], [4.294, 2.504, 17.134], [6.873, 0.492, 19.886], [0.712, 5.794, 21.693], [3.244, 2.288, 21.888], [6.006, 4.046, 23.645], [5.997, 2.402, 19.618], [3.566, 0.537, 23.701], [6.002, 9.089, 19.446], [5.494, 1.084, 15.507], [2.382, 5.981, 18.269], [1.968, 4.047, 20.072], [7.38, 0.542, 22.179], [10.095, 7.187, 18.938], [8.491, 5.792, 21.892], [6.005, 7.536, 23.641], [9.244, 5.839, 17.303], [7.377, 4.042, 22.173], [2.963, 0.698, 18.408], [4.712, 2.289, 23.278], [6.968, 9.466, 17.549], [5.966, 2.296, 21.695], [4.466, 5.227, 17.061], [0.756, 7.542, 23.655], [5.966, 9.285, 21.688], [2.128, 4.039, 22.173], [2.129, 0.538, 22.174], [4.222, 1.594, 19.547], [10.491, 1.064, 16.829], [1.778, 2.473, 18.041], [6.16, 9.174, 13.298], [4.585, 8.721, 16.556], [6.919, 8.958, 14.958], [8.434, 7.438, 11.985], [8.16, 7.461, 16.553], [4.318, 10.194, 15.559], [7.726, 8.864, 16.244], [1.104, 10.294, 16.146], [4.492, 7.597, 15.137], [10.177, 1.16, 12.475], [6.688, 1.96, 17.55], [8.876, 9.871, 16.172], [10.316, 4.489, 18.73], [0.167, 2.792, 14.41], [0.548, 10.248, 12.89], [4.522, 9.153, 14.119], [6.07, 3.609, 15.731], [5.634, 2.294, 16.431], [1.685, 5.903, 15.381]]}, "structure_after_r2SCAN": {"cell_angstrom": [10.5, 10.5, 29.0], "elements": "Si O O O O O O Si O Si O O Si O Si Si O O O O O O O Si O Si Si Si O Si O O Si O Si O O O Si Si O O O O O O Si Si O O O O O O Si Si O O O O O Si Si O O O O Si O Si O Si Hf O O Hf O O Hf Hf Hf O O Hf O O Hf O O O O O O Hf Hf O O Hf O O O O O O O O Hf O O Hf O O Hf Hf O O Hf O O O O O O Hf O Hf O O O Hf O O O Hf Hf Hf Hf O O O O O Hf Hf O O O Al O O O O Al P Al Al O O O O O Al O O P Al", "tags": "1110101010101110100110010101011000111110100101100001110011010011010000012111122211122211212122121112111211122212212212112221211112122121212122221111111111111111111111", "positions_angstrom": [[7.341, 3.881, 11.892], [2.223, 10.333, 11.474], [1.68, 6.0, 13.528], [4.388, 4.452, 6.178], [2.678, 7.61, 11.754], [7.135, 4.186, 6.111], [2.415, 2.445, 11.913], [8.097, 5.47, 6.486], [6.129, 2.814, 11.945], [2.338, 1.19, 5.922], [6.366, 1.205, 9.908], [5.652, 2.505, 7.555], [4.175, 8.67, 8.424], [7.012, 6.503, 10.086], [9.969, 2.712, 12.812], [0.326, 8.301, 8.547], [6.995, 5.749, 17.29], [5.387, 7.601, 8.156], [7.51, 8.94, 7.089], [6.9, 0.199, 12.345], [5.742, 6.676, 14.946], [2.685, 3.723, 7.89], [7.8, 0.941, 7.68], [1.534, 3.585, 11.106], [9.202, 10.196, 5.534], [6.068, 1.264, 11.505], [0.176, 9.542, 5.865], [1.739, 6.27, 11.964], [9.549, 5.746, 5.786], [3.137, 1.214, 11.181], [0.325, 6.515, 11.226], [5.148, 8.707, 5.894], [6.307, 1.23, 8.327], [0.181, 9.492, 7.479], [2.58, 8.842, 10.735], [6.874, 5.335, 12.418], [9.565, 8.15, 9.584], [4.036, 9.014, 10.002], [7.342, 5.174, 9.225], [5.132, 10.328, 6.15], [8.438, 3.222, 12.875], [1.743, 5.409, 5.95], [5.978, 4.854, 8.392], [2.354, 4.979, 11.142], [0.517, 6.892, 7.757], [3.349, 1.586, 9.617], [5.89, 5.547, 16.061], [0.481, 6.482, 6.183], [0.49, 7.967, 5.397], [2.345, 2.781, 5.465], [3.814, 0.568, 5.605], [3.034, 8.896, 7.444], [1.522, 8.599, 9.589], [0.15, 3.818, 11.851], [2.765, 4.144, 6.32], [6.256, 7.944, 6.825], [7.776, 4.036, 10.316], [6.006, 7.864, 12.261], [8.501, 5.274, 8.062], [4.533, 0.844, 11.823], [6.557, 0.323, 5.487], [7.849, 10.387, 6.418], [7.044, 6.794, 11.691], [10.523, 8.968, 11.96], [1.267, 0.123, 5.293], [1.161, 2.888, 9.678], [5.297, 0.058, 7.776], [2.272, 2.344, 8.636], [1.971, 1.234, 7.506], [5.749, 4.013, 7.001], [7.004, 6.656, 6.206], [9.83, 7.794, 11.165], [9.927, 2.739, 23.011], [1.535, 9.642, 17.509], [7.212, 4.471, 19.832], [0.955, 6.314, 19.382], [9.252, 10.282, 18.889], [3.529, 4.488, 23.437], [2.086, 7.986, 21.916], [4.677, 6.236, 23.003], [3.162, 4.499, 17.825], [4.057, 10.009, 18.678], [4.876, 7.686, 18.743], [9.925, 6.238, 23.019], [5.927, 6.237, 21.418], [5.969, 0.986, 23.385], [0.451, 2.99, 19.346], [4.767, 4.6, 19.194], [8.777, 7.989, 23.446], [1.976, 8.128, 19.806], [8.78, 0.995, 23.445], [1.49, 0.981, 19.633], [8.778, 4.487, 23.441], [4.675, 9.734, 23.009], [0.442, 9.466, 19.255], [0.676, 9.731, 21.434], [2.868, 0.742, 16.075], [0.373, 3.384, 16.038], [9.26, 4.423, 16.137], [0.72, 4.49, 23.384], [7.13, 7.94, 19.788], [2.948, 7.452, 15.637], [9.202, 2.525, 18.712], [3.204, 9.735, 21.622], [1.96, 4.665, 16.022], [0.239, 6.78, 16.022], [3.252, 8.234, 17.654], [8.456, 2.739, 21.622], [0.72, 0.988, 23.384], [7.342, 7.988, 21.912], [1.105, 10.166, 14.316], [3.528, 7.986, 23.436], [9.927, 9.738, 23.021], [6.109, 6.127, 19.187], [8.455, 9.74, 21.634], [3.201, 6.237, 21.62], [8.6, 1.018, 17.593], [0.683, 2.737, 21.428], [4.277, 2.886, 16.867], [6.851, 0.936, 19.652], [0.675, 6.241, 21.432], [3.207, 2.735, 21.627], [5.969, 4.493, 23.384], [5.986, 2.842, 19.359], [3.529, 0.984, 23.44], [5.996, 9.521, 19.193], [5.478, 1.435, 15.253], [2.419, 6.378, 18.046], [1.947, 4.467, 19.821], [7.343, 0.989, 21.917], [10.097, 7.621, 18.73], [8.454, 6.239, 21.631], [5.968, 7.983, 23.38], [9.275, 6.189, 17.056], [7.34, 4.49, 21.912], [2.956, 1.115, 18.159], [4.675, 2.736, 23.016], [6.978, 9.872, 17.325], [5.929, 2.743, 21.433], [4.514, 5.574, 16.854], [0.719, 7.989, 23.394], [5.93, 9.732, 21.427], [2.091, 4.486, 21.911], [2.092, 0.985, 21.913], [4.185, 2.08, 19.27], [10.529, 1.382, 16.657], [1.758, 2.876, 17.801], [6.197, 9.338, 13.134], [4.581, 9.111, 16.345], [6.929, 9.23, 14.784], [8.503, 7.408, 11.984], [8.187, 7.847, 16.43], [4.306, 10.544, 15.293], [7.747, 9.228, 16.054], [1.122, 10.626, 15.928], [4.512, 7.934, 14.96], [10.18, 1.234, 12.267], [6.67, 2.339, 17.288], [8.881, 10.245, 15.929], [10.292, 4.922, 18.514], [0.229, 2.832, 14.235], [0.6, 10.356, 12.701], [4.546, 9.43, 13.906], [6.061, 3.957, 15.453], [5.614, 2.651, 16.165], [1.698, 6.265, 15.221]]}, "run_times": ["melt and quench of 2 cells with the learned potential PET-MAD, 64 runs (166 atoms): 2,057 to 5,194 s each on 4 vCPUs (AMD EPYC, Intel Xeon).", "r²SCAN relaxation, 127 runs (166 atoms): 99 to 726 s each on 16 vCPUs (AMD EPYC, Intel Xeon).", "HSE06 single point, 4 runs (166 atoms): 439 to 823 s each on 16 vCPUs (AMD EPYC, Intel Xeon)."]}